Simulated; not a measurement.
{"formula": "Ba2MnSe2F2", "space_group": "P-4m2", "property": "magnetocrystalline anisotropy and orbital moments", "method": {"name": "r²SCAN with spin–orbit coupling, in the projected form, by second variation", "program": "dft", "known_error": "On insulators with first-row d³ or high-spin d⁵ ions in our tests, it missed the measured anisotropy by up to 0.35 meV per magnetic atom. On eight of those in the DFT code, second variation missed by up to 0.13 meV, which was half of that crystal's measured value, and gave the wrong sign for one with a tiny anisotropy. r²SCAN has no unique form for spins that can tilt. On 60 random magnets with small cells, in the DFT code but with older PAW data and coarser k-meshes, the spin–orbit part in its multicollinear form, which we trust less, differed from the projected form's by a median of 21%, and had the other sign for 6. In the projected form, second variation came within 10% of self-consistent runs for 56 of the 58 of those that had both."}, "notes": ["In the calculated order, spins are opposed in all of the Mn–Mn pairs at 4.24 Å and in none at 6.00 Å. The real crystal's pattern can be another.", "The anisotropy is for 0 K, and includes the dipolar energy. We haven't tested the orbital moments against measurements.", "The remaining notes are on the crystal's structure and ground state.", "r²SCAN can choose the wrong magnetic order, or give one to a crystal that really has none."], "caution": "Some of these results are doubtful; see the notes after them.", "structure": {"cell": {"a": 4.242, "c": 9.375}, "sites": [["Ba", "2g", 0, 0.5, 0.3337], ["Mn", "1a", 0, 0, 0], ["Se", "2g", 0, 0.5, 0.8447], ["F", "1c", 0.5, 0.5, 0.5], ["F", "1d", 0, 0, 0.5]], "relaxed_in": "r²SCAN", "starting_structure": "a calculated one from the Open Quantum Materials Database"}, "values": {"anisotropy_constant_MJ_per_m3": 0.031, "anisotropy_energy_meV_per_magnetic_atom": 0.032, "easy_axis": "c", "direction_is_clear_of_the_known_error": false, "orbital_moments_μB": {"spins along c": {"Mn": 0.016}, "spins along a": {"Mn": 0.014}}}, "ground_state": {"method": "r²SCAN", "program": "dft", "energy_above_hull_meV_per_atom": 7, "magnetic_order": "antiferromagnetic"}, "notes_on_the_results": {"notes": ["Spin–orbit coupling is added to the collinear state by second variation. In r²SCAN the spin moments within atomic spheres are Mn ±4.25 μB. Without spin–orbit coupling, and on a rough k-mesh, the gap is about 2.4 eV.", "The easy axis comes out as c. Spins at right angles to it, along a, cost 0.0322 meV per magnetic atom more, so K = 0.0305 MJ/m³. K is less than semilocal functionals usually miss by in an insulator, so which direction is easier isn't settled.", "In meV per magnetic atom, the energy along a less that along c is made of +0.0051 from spin–orbit coupling in second variation and +0.0271 from the dipolar fields between the atoms (without a sample's shape). Half the change in each element's spin–orbit energy is Ba +0.0032, Mn +0.0004, Se +0.0037, F −0.0001. That splits what two elements cause together equally between them, and would add up to the first part if second order were exact. Here the shares add up to +0.0073, which is far from it, so they are at best a rough guide to which element causes the anisotropy.", "Orbital moments are means over a site's atoms, projected on orthogonalised (Löwdin) atomic orbitals, in second variation, and positive where parallel to the atom's spin.", "The dipolar part is summed over the spin density of the run without spin–orbit coupling. It leaves out each atom's field on itself, taking an atom to be all the points that lie nearest to it. With touching spheres as the atoms, it would be +0.0278 meV per magnetic atom, in place of +0.0271.", "In its projected form, r²SCAN sees the spin density only along the direction that is being tested, so a tilt of the spins away from that direction has no exchange field.", "The finest k-mesh has 256 points, with a smearing of 0.05 eV. The directions are compared by their free energies at that smearing. The PAW data and the cutoff, of 627 eV, are the defaults of the DFT code.", "The remaining notes are on the crystal's structure and ground state.", "Without a U, the gap in r²SCAN of a compound with moments on an open d shell can be several times too narrow."]}, "run_times": {"this_property": ["r²SCAN single point (14 atoms, 32 k-points, spin-polarised): 16 s on 4 vCPUs (Intel Xeon).", "NumPy and SciPy, dipolar sum over the spin density: 11 s on 4 vCPUs (Intel Xeon).", "r²SCAN single point with force-theorem magnetic anisotropy, continued from the converged state, 2 runs (14 atoms, 32 k-points, spin-polarised): 68 s and 3.0 min (256-point k-mesh for the non-self-consistent bands) on 4 vCPUs (Intel Xeon).", "Together these used 18 vCPU-minutes."]}}